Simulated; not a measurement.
{"formula": "La2InN3", "space_group": "C2/c", "property": "relaxed structure and formation energy", "method": {"name": "r²SCAN", "program": "dft", "known_error": "On compounds other than oxides and halides in our tests, it missed measured formation enthalpies by 0.06 eV per atom and volumes by 1.6% on average. Its competing phases and elements may have used any of our builds. Put on one zero, their energies agreed within 0.13 meV per atom in nine of ten, but about one magnetic run in fifty ended in another state."}, "notes": ["A learned potential took the relaxation's first steps, and DFT finished it. No distortion of lower symmetry was looked for, except any that an order of spins or orbitals brings, so the crystal may be unstable against one.", "The hull is built from a list of measured and predicted phases of these elements, in the same method. Most of those were relaxed by a learned potential and then loosely by DFT, which in a few left the potential's cell as it was.", "A label such as La1 counts that element's sites, in the structure's order.", "The formation energy is relative to double hcp La, tetragonal In and N₂ molecules.", "Our list of phases has no other structure of this formula, so none was compared.", "The gap in r²SCAN is typically 20 to 30% too narrow, by our tests."], "structure": {"cell": {"a": 5.991, "b": 11.255, "c": 12.42, "beta": 94.38}, "sites": [["La", "8f", 0.2175, 0.1112, 0.4254], ["La", "8f", 0.2311, 0.2064, 0.8561], ["In", "8f", 0.2189, 0.497, 0.3391], ["N", "4e", 0, 0.6227, 0.25], ["N", "4e", 0, 0.9662, 0.25], ["N", "8f", 0.148, 0.3155, 0.3845], ["N", "8f", 0.1854, 0.1073, 0.023]], "relaxed_in": "r²SCAN", "before_relaxation": {"source": "a guess, made by putting other elements into another crystal's structure, and relaxing or resizing it with learned potentials", "space_group": "C2/c", "cell": {"a": 6.008, "b": 11.21, "c": 12.354, "beta": 94.46}, "sites": [["La", "8f", 0.2108, 0.1105, 0.4254], ["La", "8f", 0.2343, 0.2068, 0.8549], ["In", "8f", 0.2156, 0.498, 0.3385], ["N", "4e", 0, 0.6268, 0.25], ["N", "4e", 0, 0.9719, 0.25], ["N", "8f", 0.1463, 0.3154, 0.3829], ["N", "8f", 0.1829, 0.1083, 0.023]]}}, "values": {"formation_energy_eV_per_atom": -1.014, "energy_above_hull_meV_per_atom": 40, "cohesive_energy_eV_per_atom": 5.12, "band_gap_eV": 2.05, "gap_is_direct": true, "least_direct_gap_eV": 2.05, "density_g_per_cm3": 6.92, "volume_Å3_per_atom": 17.39, "magnetic_order": "none", "dimensions_of_bonding": 3, "is_polar": false, "nearest_neighbours_Å": {"In–N": 2.11, "La–N": 2.38}, "neighbours": {"La1": "6 N at 2.38 to 2.95 Å, 4 In at 3.16 to 3.58 Å and 4 La at 3.61 to 3.85 Å [1 more N at 3.59 Å]", "La2": "6 N (5 at 2.39 to 2.67 and 1 at 3.14 Å), 4 In at 3.35 to 3.82 Å and 5 La at 3.61 to 3.85 Å [distorted LaN₆ trigonal prism; 1 more N at 3.55 Å]", "In": "4 N (1 at 2.11, 1 at 2.16 and 2 at 2.17 Å), 6 La at 3.16 to 3.58 Å and 1 In at 3.30 Å [InN₄ tetrahedron, angles 98 to 129°]", "N1": "2 In at 2.17 Å (99° apart) and 4 La (2 at 2.66 and 2 at 2.86 Å)", "N2": "2 In at 2.11 Å (161° apart) and 4 La (2 at 2.67 and 2 at 2.95 Å)", "N3": "1 In at 2.17 Å and 4 La (3 at 2.38 to 2.57 and 1 at 3.14 Å)", "N4": "1 In at 2.16 Å and 4 La at 2.39 to 2.75 Å"}, "lowest_mixture_of_other_formulas": [{"formula": "LaN", "space_group": "I4mm", "share_of_atoms": 0.667, "formation_energy_eV_per_atom": -1.531, "structure_is_from": "our own calculations"}, {"formula": "InN", "space_group": "P6_3mc", "share_of_atoms": 0.333, "formation_energy_eV_per_atom": -0.1, "structure_is_from": "the Materials Project"}], "energy_above_that_mixture_meV_per_atom": 40}, "notes_on_the_results": {"notes": ["Through its 6 N, La1 shares edges with 5 La and 3 In, and corners with 8 La (La–N–La 88 to 175°) and 2 In. Through its 6 N, La2 shares edges with 6 La and 2 In, and corners with 6 La (La–N–La 88 to 163°) and 4 In. Through its 4 N, In shares edges with 5 La, and corners with 6 La and 2 In (In–N–In 99 to 161°).", "The LaN in the mixture lies 12 meV per atom below a measured form, which is in space group Fm-3m (COD 1537959).", "The relaxed crystal is itself among the listed phases, one built by analogy with a form of La₂GaN₃.", "No moments survive from a start with parallel spins.", "The band gap is direct, at Γ."]}, "run_times": {"relaxation_and_ground_state": ["The learned potential PET-MAD, first guess at the structure, which DFT may not use (24 atoms): 16 s on 4 vCPUs (AMD EPYC).", "r²SCAN single point (24 atoms, 24 k-points, spin-polarised): 32 s on 4 vCPUs (AMD EPYC).", "r²SCAN single point (24 atoms, 120 k-points): 15 s on 16 vCPUs (AMD EPYC).", "r²SCAN relaxation (24 atoms, 24 k-points, 6 steps): 12 s on 16 vCPUs (AMD EPYC).", "r²SCAN single point with band energies, 2 runs (24 atoms, 24 k-points): 11 s (bands at 22 k-points) and 28 s (bands at 80 k-points) on 16 vCPUs (AMD EPYC).", "Together these used 21 vCPU-minutes."]}}